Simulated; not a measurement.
{"formula": "C2H5CuO4P", "space_group": "P2_1/c", "property": "relaxed structure and formation energy", "method": {"name": "r²SCAN+rVV10", "program": "dft", "known_error": "On molecular and organic crystals with hydrogen in our tests, none with a Hubbard U, it put 14 formation energies 0.1 eV per atom below their measured enthalpies, and made volumes 5% too small, on average. Its competing phases and elements may have used any of our builds. Put on one zero, their energies agreed within 0.13 meV per atom in nine of ten, but about one magnetic run in fifty ended in another state."}, "notes": ["The hull is built from a list of measured and predicted phases of these elements, in the same method. Most of those were relaxed by a learned potential and then loosely by DFT, which in a few left the potential's cell as it was.", "In our tests the cohesive energies of 22 transition metals missed by 0.4 eV per atom on average, and a compound carries its elements' errors in proportion.", "The formation energy leaves out zero-point energy, which matters with so much hydrogen.", "An organic compound can lie far above the hull and still keep, since its bonds change only over high barriers.", "The groups are judged by their atoms' distances, and leave out bonds to metals.", "A label such as H1 counts that element's sites, in the structure's order.", "Our list of phases has no other structure of this formula, so none was compared.", "r²SCAN binds monovalent Cu in oxides too weakly against divalent Cu and the metal, by about 0.1 eV for each Cu atom in our test against measurement. So it makes Cu₂O unstable against CuO and Cu, though the real one is stable.", "Without a U, the gap in r²SCAN+rVV10 of a compound with moments on an open d shell can be several times too narrow.", "r²SCAN+rVV10 can choose the wrong magnetic order, or give one to a crystal that really has none."], "caution": "Some of these results are doubtful; see the notes after them.", "values": {"formation_energy_eV_per_atom": -0.88, "energy_above_hull_meV_per_atom": 179, "cohesive_energy_eV_per_atom": 4.43, "band_gap_eV": 1.86, "gap_is_direct": false, "least_direct_gap_eV": 1.87, "density_g_per_cm3": 2.39, "volume_Å3_per_atom": 10.04, "magnetic_order": "antiferromagnetic", "kind_of_order_is_decided_in_this_method": false, "net_moment_μB_per_formula_unit": 0.0, "covalent_groups_of_non_metals_per_formula_unit": {"H2O": 1, "C2H3O3P": 1}, "dimensions_of_bonding": 2, "is_polar": false, "nearest_neighbours_Å": {"H–O": 0.99, "H–C": 1.09, "P–O": 1.54, "Cu–O": 1.93}, "neighbours": {"Cu": "5 O (4 at 1.93 to 1.99 and 1 at 2.30 Å)", "H1": "1 O at 0.99 Å, facing 1 O at 1.79 Å (O–H···O 170°)", "H2": "1 O at 1.00 Å, facing 1 O at 1.62 Å (O–H···O 169°)", "H3, H4 and H5": "1 C at 1.09 Å", "C1": "1 H at 1.09 Å, 1 C at 1.33 Å and 1 P at 1.78 Å (C–C–P 123°)", "C2": "2 H at 1.09 Å (118° apart) and 1 C at 1.33 Å", "P": "3 O at 1.54 Å and 1 C at 1.78 Å", "O1": "1 P at 1.54 Å and 2 Cu at 1.96 and 2.30 Å", "O2 and O3": "1 P at 1.54 Å and 1 Cu at 1.93 to 1.95 Å (P–O–Cu 120 to 131°)", "O4": "2 H at 0.99 and 1.00 Å (105° apart) and 1 Cu at 1.99 Å"}, "shortest_distances_of_other_pairs_Å": {"Cu–Cu": 3.09}, "lowest_mixture_of_other_formulas": [{"formula": "H3PO4", "space_group": "P2_1/c", "share_of_atoms": 0.615, "formation_energy_eV_per_atom": -1.641, "structure_is_from": "the Materials Project"}, {"formula": "CH4", "space_group": "I-43m", "share_of_atoms": 0.192, "formation_energy_eV_per_atom": -0.258, "structure_is_from": "the Materials Project"}, {"formula": "C", "share_of_atoms": 0.115}, {"formula": "Cu", "share_of_atoms": 0.077}], "energy_above_that_mixture_meV_per_atom": 179}, "measured": ["Measured at an unlisted temperature: a = 9.878 Å, b = 7.628 Å, c = 7.332 Å and β = 95.97° (Knight et al., Journal of the Chemical Society Dalton Transactions, 2002; COD 7011316). The relaxed volume is 5.0% smaller. In the measured cell, the relaxed fractional coordinates put every atom but H within 0.13 Å of its measured place, and every H within 0.33 Å. A measured place of H is often rough, above all where it was found with X-rays, which hardly see H and put it too near the atom that it is bonded to.", "Measured: volume 10.57 Å³/atom (293 K, diffraction)."], "structure": {"cell": {"a": 9.681, "b": 7.545, "c": 7.178, "beta": 95.34}, "sites": [["Cu", "4e", 0.0453, 0.1882, 0.0658], ["H", "4e", 0.1902, 0.562, 0.6501], ["H", "4e", 0.2015, 0.072, 0.3183], ["H", "4e", 0.3537, 0.677, 0.3721], ["H", "4e", 0.4155, 0.1453, 0.6305], ["H", "4e", 0.4588, 0.521, 0.7066], ["C", "4e", 0.3343, 0.5703, 0.271], ["C", "4e", 0.4359, 0.0376, 0.7296], ["P", "4e", 0.1603, 0.5491, 0.1686], ["O", "4e", 0.0651, 0.5064, 0.3223], ["O", "4e", 0.1252, 0.7268, 0.0713], ["O", "4e", 0.1551, 0.1043, 0.5272], ["O", "4e", 0.2118, 0.0626, 0.1819]], "relaxed_in": "r²SCAN+rVV10", "before_relaxation": {"source": "a measured one from the Crystallography Open Database", "space_group": "P2_1/c", "cell": {"a": 9.878, "b": 7.628, "c": 7.332, "beta": 95.97}, "sites": [["Cu", "4e", 0.0433, 0.1898, 0.065], ["H", "4e", 0.176, 0.525, 0.661], ["H", "4e", 0.195, 0.065, 0.298], ["H", "4e", 0.3515, 0.6644, 0.3546], ["H", "4e", 0.4111, 0.1205, 0.6486], ["H", "4e", 0.4825, 0.51, 0.7151], ["C", "4e", 0.3304, 0.5738, 0.2717], ["C", "4e", 0.4292, 0.0288, 0.7312], ["P", "4e", 0.1582, 0.5501, 0.1774], ["O", "4e", 0.0712, 0.5084, 0.3344], ["O", "4e", 0.1193, 0.7252, 0.0853], ["O", "4e", 0.1508, 0.1017, 0.5397], ["O", "4e", 0.205, 0.0668, 0.1931]]}}, "notes_on_the_results": {"notes": ["DFT reaches this structure both by itself and after a learned potential has taken the relaxation's first steps. No distortion of lower symmetry was looked for, except any that an order of spins or orbitals brings, so the crystal may be unstable against one.", "The lowest orders that were compared lie within 1 meV per magnetic atom of each other, so in this method the crystal would order only below about 10 K, if at all, unless other pairs of spins couple more strongly.", "Through its 5 O, Cu shares an edge with 1 Cu, and corners with 4 P. Through its 1 C and 3 O, P shares corners with 4 Cu.", "The strongest bonds, judged by their lengths, form layers, and the shortest contact between those is H–O at 2.46 Å. Between atoms other than H it is C–O at 3.49 Å.", "The formation energy is relative to fcc Cu, H₂ molecules, graphite, black P (measured enthalpies usually start from red P or else from white P, which lies higher) and O₂ molecules.", "The relaxed crystal is itself among the listed phases, and the Materials Project or the COD lists a sample in its space group.", "The magnetic order is undecided, since the lowest states are too close to rank with confidence.", "The gap depends on the order: in r²SCAN+rVV10 and on the same k-points, another state, with a net moment of 0.5 μB per formula unit, has a gap that is 0.05 eV narrower.", "The band gap is indirect, from a point near k = (0.12, 0.1, −0.33) to the zone-boundary point k = (0, 0.5, 0.5). The least direct gap lies at a point near k = (0.17, 0.15, −0.44). Here k is in the reciprocal axes of the conventional cell."]}, "run_times": {"relaxation_and_ground_state": ["The learned potential PET-MAD, first guess at the structure, which DFT may not use (52 atoms): 21 s on 4 vCPUs (Intel Xeon).", "r²SCAN+rVV10 single point, 21 runs: from 8 s (52 atoms, 24 k-points, light settings) to 32 s (52 atoms, 24 k-points, spin-polarised, light settings) on 16 vCPUs (AMD EPYC), summing to 6.9 min.", "r²SCAN+rVV10 relaxation, 5 runs (52 atoms, spin-polarised): from 30 s (12 k-points, 10 steps) to 1.7 min (72 k-points, 2 steps) on 16 vCPUs (AMD EPYC), summing to 5.3 min.", "r²SCAN+rVV10 single point with band energies, 3 runs (52 atoms, 72 k-points, spin-polarised): from 53 s (bands at 34 k-points) to 79 s (bands at 109 k-points) on 16 vCPUs (AMD EPYC), summing to 3.3 min.", "Together these used 4.2 vCPU-hours."]}}